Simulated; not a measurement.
{"formula": "ScRh6P4", "space_group": "P-6", "property": "dilute substitutional solute", "of": {"solute": "Cu"}, "method": {"name": "r²SCAN supercell, relaxed in a fixed cell and corrected for its strain", "program": "dft", "known_error": "In pure non-magnetic metals, plain r²SCAN missed 22 measured heats of solution by 0.13 eV on average and up to 0.5, 32 changes of volume by 0.6 Å³ and up to 3.8, with transition metals' the worst, and 18 bindings with a vacancy by 0.07 eV and up to 0.2, and all three heats at saturation were 0.3 to 0.7 eV too high; no compound was checked."}, "notes": ["One atom of Cu took the place of one of Rh or Sc or P in a supercell of 66 atoms that repeats every 10.1 Å, and the atoms were relaxed in the fixed cell. Each of five unlike sites was calculated.", "An element's sites are numbered in the order in which the structure lists them."], "caution": "The crystal's structure or ground state is in some doubt; see the notes after the results.", "values": {"replaces": "Rh", "site": ["Rh", "3j", 0.4947, 0.066, 0], "heat_of_solution_from_its_element_eV": 0.11, "chemical_potential_of_the_replaced_atom_for_that_heat_from_its_element_eV": -0.95, "heat_of_solution_at_saturation_eV": 0.11, "change_of_volume_Å3_per_solute_atom": -2.2}, "structure": {"cell": {"a": 6.949, "c": 3.683}, "sites": [["Sc", "1a", 0, 0, 0], ["Rh", "3j", 0.4947, 0.066, 0], ["Rh", "3k", 0.1738, 0.7842, 0.5], ["P", "1c", "1/3", "2/3", 0], ["P", "3k", 0.3649, 0.1703, 0.5]], "relaxed_in": "r²SCAN", "starting_structure": "a calculated one from the Materials Project"}, "ground_state": {"method": "r²SCAN", "program": "dft", "energy_above_hull_meV_per_atom": 46, "magnetic_order": "none"}, "notes_on_the_results": {"notes": ["Its heat of solution on Rh1 is 0.11 eV, counted from fcc Cu (space group Fm-3m). By these energies the host lies above a mixture of other phases, and so can't grow in equilibrium. The conditions that those would set stand in for its growth, and of them the one that favours the solute most is taken, with a chemical potential, counted from the element at 0 K, of −0.95 eV for Rh, in equilibrium with solid Rh₂P from the Materials Project and solid RhP₂ from the Materials Project. The heat would be 0.25 eV on Rh2, 0.82 eV on Sc, 1.36 eV on P2 and 1.59 eV on P1, in the growth that favours each. So those differences needn't be site preferences. The Cu prefers the site of Rh1 to that of Sc by 0.71 eV where the host is grown poorest in Rh or Sc, and the site of Rh1 to that of Sc by 0.86 eV where it is poorest in P. None of the compounds of Cu that were calculated would form first in that growth, so the heat at saturation is the same. The higher the heat at saturation, the less dissolves. The host lies 46 meV per atom above its competing phases of other formulas, and is taken as level with them for the chemical potentials, which is a convention: setting them by the host and some of those phases could move a heat by many times that much.", "With the Cu on Rh1, relaxing moves the nearest atoms: 5 P by 0.04 Å outwards on average. The Cu ends 0.13 Å off the site, and as nearest neighbours has 5 P at 2.41 to 2.73 Å and 6 Rh at 2.68 to 2.78 Å. By the cell's stress and the host's bulk modulus, each atom of Cu would shrink the crystal by 2.2 Å³, or 15% of a mean atom's volume. The Cu has next to no moment.", "On Rh2 the Cu would change the volume by −1.5 Å³, and has 4 P at 2.23 to 2.51 Å. On Sc it would change the volume by −3.9 Å³, and has 6 P at 2.80 to 2.82 Å and 9 Rh at 2.96 to 3.32 Å. On P2 it would change the volume by −1.3 Å³, and has 6 Rh at 2.47 to 2.59 Å, 2 P at 2.72 Å and 2 Sc at 2.95 Å. On P1 it would change the volume by +2.4 Å³, and has 9 Rh at 2.56 Å.", "No site between the atoms was calculated. Each cell was relaxed again after the Cu had been pushed 0.3 Å off its place, so that no symmetry could hold it. That gained no more than 0.02 eV. A lower form may still have been missed. Zero-point motion and the entropy of vibrations are left out.", "The remaining notes are on the crystal's structure and ground state.", "Learned potentials relaxed some other structures of this formula and put them higher, and DFT didn't calculate them, so one may still be lower."]}, "run_times": {"this_property": ["Choice of a supercell: 2 s on 16 vCPUs (AMD EPYC).", "r²SCAN single point, 13 runs: from 22 s (11 atoms, 972 k-points) to 9.3 min (66 atoms, 162 k-points) on 16 vCPUs, summing to 45 min.", "r²SCAN relaxation in a fixed cell, 15 runs (66 atoms, 3×3×3 k-mesh): from 41 s (4 steps) to 4.5 min (6 steps) on 16 vCPUs (Intel Xeon), summing to 35 min.", "Together these used 21 vCPU-hours.", "Its runs, timed or not, include those on the perfect crystal, but not any shared ones behind its elements' energies and its competing phases."]}}